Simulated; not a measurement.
{"formula": "Co2Al5", "space_group": "P6_3/mmc", "property": "relaxed structure and ground state", "method": {"name": "PBE", "program": "dft", "in_general": "The crystal is relaxed with density functional theory in a plane-wave PAW code, using PBE, a GGA functional, with spin. DFT starts from a learned potential's guess (PET-MAD or PET-OMat) where that lies near the starting structure, and from the starting structure too where the guess goes far. A few collinear magnetic orders are tried wherever a moment survives, and the relaxation keeps the starting symmetry unless such an order lowers it. All this is at 0 K, for perfectly ordered crystals, without zero-point energy, spin–orbit coupling, a Hubbard U or long-range dispersion forces."}, "structure": {"cell": {"a": 7.675, "c": 7.588}, "sites": [["Co", "2c", "1/3", "2/3", 0.25], ["Co", "6h", 0.8725, 0.745, 0.25], ["Al", "2a", 0, 0, 0], ["Al", "6h", 0.5322, 0.0644, 0.25], ["Al", "12k", 0.1943, 0.3886, 0.0601]], "relaxed_in": "PBE", "starting_structure": "a measured one from the Crystallography Open Database", "before_relaxation": {"space_group": "P6_3/mmc", "cell": {"a": 7.656, "c": 7.539}, "sites": [["Co", "2c", "1/3", "2/3", 0.25], ["Co", "6h", 0.872, 0.744, 0.25], ["Al", "2a", 0, 0, 0], ["Al", "6h", 0.533, 0.066, 0.25], ["Al", "12k", 0.196, 0.392, 0.061]]}}, "values": {"volume_Å3_per_atom": 13.83, "density_g_per_cm3": 4.34, "formation_energy_eV_per_atom": -0.453, "band_gap_eV": 0.0, "magnetic_order": "none"}, "measured": ["Measured at an unlisted temperature: a = 7.656 Å and c = 7.539 Å (Bradley and Cheng, Zeitschrift für Kristallographie, 1938; COD 1010445). Cells that old were often given in kX units, and so may be 0.2% too short. The relaxed volume is 1.1% larger. In the measured cell, the relaxed fractional coordinates put every atom within 0.03 Å of its measured place."], "notes_on_the_results": {"notes": ["Relaxed Co₂Al₅: space group P6_3/mmc, 28 atoms in the primitive cell, 13.83 Å³ per atom, 4.34 g/cm³", "Neighbours: Co1 has 9 Al (6 at 2.34 and 3 at 2.64 Å). Co2 has 10 Al at 2.41 to 2.69 Å and 2 Co at 2.94 Å [icosahedron]. Al1 has 6 Co at 2.54 Å and 6 Al at 2.62 Å [icosahedron]. Al2 has 3 Co (2 at 2.41 and 1 at 2.64 Å) and 10 Al (4 at 2.76, 4 at 2.97 and 2 at 3.10 Å). Al3 has 4 Co (1 at 2.34, 1 at 2.52 and 2 at 2.69 Å) and 8 Al at 2.62 to 2.97 Å.", "Formation energy: −0.453 eV per atom, from ferromagnetic hcp Co (space group P6_3/mmc) and fcc Al (space group Fm-3m).", "Magnetism: no moments. No lower state came from starting with parallel or opposed spins.", "Band gap (PBE): none, so it is a metal. The density of states at the Fermi level, averaged over about 0.1 eV, is 0.13 per eV per atom."]}, "run_times": {"this_calculation": ["The learned potential PET-OMat, first guess at the structure, which DFT may not use (28 atoms): 12 s on 4 vCPUs (AMD EPYC).", "PBE single point, 6 runs (28 atoms): from 9 s (3×3×3 k-mesh, spin-polarised) to 49 s (5×5×5 k-mesh, spin-polarised, light settings) on 4 vCPUs, summing to 2.4 min.", "PBE single point, 5 runs: from 7 s (28 atoms, 7×7×7 k-mesh) to 39 s (56 atoms, 90 k-points, spin-polarised, light settings) on 16 vCPUs (AMD EPYC), summing to 2.0 min.", "PBE relaxation (28 atoms, 5×5×5 k-mesh, 6 steps): 12 s on 16 vCPUs (AMD EPYC).", "PBE single point with band energies (28 atoms, 150 k-points, bands at 80 k-points): 18 s on 16 vCPUs (Intel Xeon).", "Together these used 50 vCPU-minutes."]}}